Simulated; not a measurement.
{"formula": "CaTiF6", "space_group": "R-3", "property": "relaxed structure and formation energy", "method": {"name": "r²SCAN", "program": "dft", "known_error": "On oxides and halides in our tests, it missed measured formation enthalpies by 0.07 eV per atom and volumes by 1% on average. Its competing phases and elements may have used any of our builds. Put on one zero, their energies agreed within 0.13 meV per atom in nine of ten, but about one magnetic run in fifty ended in another state."}, "notes": ["A learned potential took the relaxation's first steps, and DFT finished it. No distortion of lower symmetry was looked for, except any that an order of spins or orbitals brings, so the crystal may be unstable against one.", "The hull is built from a list of measured and predicted phases of these elements, in the same method. Most of those were relaxed by a learned potential and then loosely by DFT, which in a few left the potential's cell as it was.", "In our tests the cohesive energies of 22 transition metals missed by 0.4 eV per atom on average, and a compound carries its elements' errors in proportion.", "The formation energy is relative to fcc Ca, ω-Ti (lower in r²SCAN than its usual form) and F₂ molecules.", "The gap of a halide in r²SCAN is typically 25 to 35% too narrow, by our tests."], "values": {"formation_energy_eV_per_atom": -3.914, "energy_above_hull_meV_per_atom": 0, "cohesive_energy_eV_per_atom": 5.42, "band_gap_eV": 5.48, "gap_is_direct": true, "least_direct_gap_eV": 5.48, "density_g_per_cm3": 2.54, "volume_Å3_per_atom": 16.53, "magnetic_order": "none", "dimensions_of_bonding": 3, "is_polar": false, "nearest_neighbours_Å": {"Ti–F": 1.87, "Ca–F": 2.25}, "neighbours": {"Ca": "6 F at 2.25 Å [CaF₆ octahedron]", "Ti": "6 F at 1.87 Å [TiF₆ octahedron]", "F": "1 Ti at 1.87 Å and 1 Ca at 2.25 Å"}, "lowest_mixture_of_other_formulas": [{"formula": "CaTi2F10", "space_group": "Pban", "share_of_atoms": 0.812, "formation_energy_eV_per_atom": -3.811, "structure_is_from": "our own calculations"}, {"formula": "CaF2", "space_group": "Fm-3m", "share_of_atoms": 0.188, "formation_energy_eV_per_atom": -4.245, "structure_is_from": "the Materials Project"}], "energy_above_that_mixture_meV_per_atom": -22}, "measured": ["Measured on CaTiF6 (R-3m): volume 16.99 Å³/atom (diffraction)."], "structure": {"cell": {"a": 5.659, "c": 14.306}, "sites": [["Ca", "3a", 0, 0, 0], ["Ti", "3b", 0, 0, 0.5], ["F", "18f", 0.0326, 0.4457, 0.2422]], "relaxed_in": "r²SCAN", "before_relaxation": {"source": "a calculated one from the Materials Project", "space_group": "R-3", "cell": {"a": 5.57, "c": 14.313}, "sites": [["Ca", "3a", 0, 0, 0], ["Ti", "3b", 0, 0, 0.5], ["F", "18f", 0.034, 0.4258, 0.2424]]}}, "notes_on_the_results": {"notes": ["Through its 6 F, Ca shares corners with 6 Ti. Through its 6 F, Ti shares corners with 6 Ca.", "Another structure of this formula, one from the Materials Project in space group Fm-3m, is level with the crystal, and its volume is about 6% larger.", "No moments survive from a start with parallel spins.", "The band gap is direct, at Γ. The conduction bands are as low at the zone-boundary point k = (0, 0.5, 1), to within 0.01 eV. Here k is in the reciprocal axes of the conventional cell."]}, "run_times": {"relaxation_and_ground_state": ["The learned potential PET-MAD, first guess at the structure, which DFT may not use (8 atoms): 12 s on 4 vCPUs (AMD EPYC).", "r²SCAN single point, 2 runs (8 atoms): 7 s (4×4×4 k-mesh, spin-polarised) and 11 s (7×7×7 k-mesh) on 4 vCPUs (Intel Xeon).", "r²SCAN relaxation (8 atoms, 4×4×4 k-mesh, 7 steps): 13 s on 4 vCPUs (Intel Xeon).", "r²SCAN single point with band energies, 2 runs (8 atoms, 4×4×4 k-mesh): 7 s (bands at 13 k-points) and 12 s (bands at 89 k-points) on 4 vCPUs (Intel Xeon).", "Together these used 4.1 vCPU-minutes."]}}